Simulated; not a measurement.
{"property": "hyperfine couplings of a paramagnetic defect, as ESR and ENDOR would see them", "host": "α-Al₂O₃", "formula": "Al2O3", "defect": "Ca on a site of Al next to Zr on a site of Al", "symbol": "Ca_Al–Zr_Al", "charge": 2, "spin_S": "1", "method": "Every coupling is calculated by DFT, and not measured, in the plane-wave PAW program VASP 6.6.1 (a patched build), with the tensors as in Szász, Hornos, Marsman and Gali (Phys. Rev. B 88, 075202). Each is under its method's name: the screened hybrid HSE06; DD-PBE0, an unscreened hybrid with a share of 1/ε∞ = 0.322 of exact exchange (with ε∞ from r²SCAN in our DFT code); the meta-GGA r²SCAN; or the GGA PBEsol. With less exact exchange a trapped carrier tends to spread further. The cell has 190 sites, on r²SCAN's lattice from our DFT code, with the Γ point alone, a cutoff of 400 eV and the PAW files Al_GW, Ca_sv_GW, O and Zr_sv_GW. The starting structure and the spin came from an earlier search over sites, shapes and spins, in r²SCAN and HSE06 in our DFT code. HSE06 relaxed it at that spin, aiming at forces under 0.05 eV/Å. Each method was then made self-consistent at that one structure and spin, from HSE06's orbitals. The contact term includes VASP's perturbative term for the core's polarisation at O, which VASP finds with a GGA's potential in every method. It leaves out the frozen core's polarisation at Al, Ca and Zr. No zero-field splitting is given, since this method can't give one for spins on heavier atoms or on separate anions. The calculation is scalar-relativistic, with no spin–orbit coupling, and so has no g shift and no orbital term. It has no vibrations either. Nuclear spins, moments and abundances are from EasySpin's table, after Stone (IAEA INDC(NDS)-0658 and 0650).", "lab_check": "For nuclei other than transition-metal guests' own, the method passed its check against 73 measured couplings of 45 centres: HSE06's median error in a coupling's size was 7%, with 65 within 30%. DD-PBE0's was 7%, r²SCAN's 10% and PBEsol's 19%. HSE06's median error in 16 measured quadrupole couplings' sizes was 8%, and 58 of 71 centres had the point group of their source's model. Signs weren't checked, and many of the measured values were read from abstracts or from others' tables. Another 8 measured centres have no finished calculation.", "known_error": "In tests in HSE06 on a few centres, the largest coupling of the atom with the most spin changed by up to 7% in a cell twice as large (5 centres, in SiC, AlN, Si₃N₄ and HfO₂), by up to 3% with a higher cutoff and finer grids (9 centres), and by under 1% when relaxed further (10). In the first two of those tests, weaker couplings changed by up to 11% and 6%. All of those were at the Γ point. For five more centres in smaller cells of InGaZnO₄, In₂O₃ and ZnO, three of them at a mean-value point, the higher cutoff and finer grids changed none by over 4%. In narrower gaps the spin reaches further, and the errors are larger: for Se⁺ in Si, in PBEsol, 512 sites on a mesh changed the nearest Si's coupling by about 20%, and a weaker one by over a factor of two. Each PAW file was tested on a few small radicals or free ions, against all-electron X2C in PySCF in the same functional, with the coupling's operator by our own code. Each isotope below has VASP's error in a for the worst test with s-like spin, and for the worst with pure p or d spin, whose a comes from polarisation alone, where there was such a test. Those errors are percentages of the all-electron HSE06 value, and a positive one lies on the side away from zero. With p or d spin, much of r²SCAN's and PBEsol's difference from HSE06 in a is this error in the core's treatment, so b and the atoms' spins compare the functionals more fairly. The field gradients weren't tested in that way. Quadrupole couplings of B, Zn, Ga, Ge and In may be somewhat off. Searching 61 defects again, with three times the random moves, found a lower state at 7 of their 183 stable charges (4%).", "definitions": "Couplings are for H = S·A·I, with the state's whole spin S, and include the sign of the isotope's magnetic moment. The isotropic part a is the contact term. The axial part b is half of the dipolar principal value of largest size, so an axial tensor has a + 2b along its axis and a − b across it. At g = 2, 28.0 MHz splits a line by 1 mT. Vzz is the electric field gradient's principal value of largest size, and η is |Vxx − Vyy|/|Vzz|. In the methods other than HSE06, b and Vzz are from the principal values whose axes lie nearest to HSE06's. An atom's spin is the net spin, in electrons, of all the space that is nearer to it than to any other atom, so a vacancy's is shared among its neighbours. The parts by angular momentum are those within its PAW sphere, which misses much of a diffuse orbital and can take in some of a neighbour's. Places are in Å from the defect's middle. They and the axes are in the Cartesian frame of the primitive cell below. A small v is a vacancy.", "notes": ["The quadrupole coupling of Al may be somewhat too small, through its PAW file.", "A small a of Zr is rough, and wasn't used in finding the point group. The couplings were calculated with VASP's fine grid doubled. "], "structure_in_HSE06": {"in_words": "One Zr lies on a 6-fold site of Al, with 6 O at 2.00 to 2.10 Å. One Ca lies 0.41 Å from a 6-fold site of Al, with 6 O at 2.06 to 2.37 Å. Those two atoms are 3.08 Å apart.", "atoms_as_element_x_y_z_spin": ["Zr 0.04 0.01 1.54 0.00", "Ca -0.04 -0.01 -1.54 0.03", "O 1.84 -0.10 2.40 0.00", "O -0.78 1.62 2.41 0.00", "O -0.96 -1.50 2.41 0.00", "O 1.96 0.13 -2.01 0.00", "O 0.79 1.40 0.18 0.01", "O 0.84 -1.37 0.19 0.00", "O -1.57 -0.02 0.20 0.00", "O -0.85 -1.93 -2.04 0.41", "O -1.18 1.74 -2.02 0.44", "O -3.09 2.69 -1.88 0.48", "O -0.74 -4.06 -1.88 0.51"]}, "spin_on_all_atoms_by_element": {"HSE06": {"Al": -0.03, "Ca": 0.03, "O": 2.0, "Zr": 0.0}, "DD-PBE0": {"Al": -0.04, "Ca": 0.03, "O": 2.01, "Zr": 0.0}, "r²SCAN": {"Al": -0.03, "Ca": 0.03, "O": 2.0, "Zr": 0.0}, "PBEsol": {"Al": -0.01, "Ca": 0.03, "O": 1.98, "Zr": 0.0}}, "isotopes": {"⁴³Ca": {"I": "7/2", "γ/2π_MHz/T": -2.869, "Q_barn": -0.0408, "natural_abundance_percent": 0.135, "tests_on_radicals": {"with s-like spin": {"all_electron_a_in_HSE06_MHz": -299, "VASP's_error_percent": {"HSE06": 2, "r²SCAN": 3, "PBEsol": 3}}, "VASP's_error_in_b_in_HSE06_percent": -3}}, "⁹¹Zr": {"I": "5/2", "γ/2π_MHz/T": -3.975, "Q_barn": -0.176, "natural_abundance_percent": 11.22, "tests_on_radicals": {"with pure d spin": {"all_electron_a_in_HSE06_MHz": 241, "VASP's_error_percent": {"HSE06": 16, "r²SCAN": 58}}, "with s-like spin": {"all_electron_a_in_HSE06_MHz": -255, "VASP's_error_percent": {"HSE06": -12, "r²SCAN": -9, "PBEsol": -10}}, "VASP's_error_in_b_in_HSE06_percent": 0}}, "¹⁷O": {"I": "5/2", "γ/2π_MHz/T": -5.774, "Q_barn": -0.0256, "natural_abundance_percent": 0.038, "tests_on_radicals": {"with s-like spin": {"all_electron_a_in_HSE06_MHz": -275, "VASP's_error_percent": {"HSE06": 3, "r²SCAN": 15, "PBEsol": 6}}, "with pure p spin": {"all_electron_a_in_HSE06_MHz": -58.8, "VASP's_error_percent": {"HSE06": 5, "r²SCAN": 69, "PBEsol": 19}}, "VASP's_error_in_b_in_HSE06_percent": 2}}, "²⁷Al": {"I": "5/2", "γ/2π_MHz/T": 11.103, "Q_barn": 0.1466, "natural_abundance_percent": 100.0, "tests_on_radicals": {"with s-like spin": {"all_electron_a_in_HSE06_MHz": 640, "VASP's_error_percent": {"HSE06": -1, "r²SCAN": -5, "PBEsol": 0}}, "with pure p spin": {"all_electron_a_in_HSE06_MHz": -118, "VASP's_error_percent": {"HSE06": 4, "r²SCAN": 11, "PBEsol": -4}}, "VASP's_error_in_b_in_HSE06_percent": 0}}}, "about_the_shells": "No symmetry was imposed on the runs. The approximate point group has those of the crystal's operations that keep the nearby atoms within 0.07 Å (0.2 Å in a flexible network, if its bonds match), and the main spins and their couplings within 15%, in HSE06 or on a mesh if one was run. Spins and tensors are averaged over it, since the supercell and its k-point often have less symmetry than the defect. Where they split like nuclei by more than that, the group found is too low. A shell is the nuclei of one element that lie about as far from the defect's middle and whose principal values match within about 5% of the largest, by symmetry or by chance. Its values are their mean, and its place, neighbours and axis are those of one of them. Only the defect's own atoms, those with the most spin and the most strongly coupled are given, and none that lies nearly as close to the defect's image in the next cell. The values are for one frozen structure, whose spin can be gathered on fewer atoms than ESR finds. A real centre that hops or tunnels between like distortions shows their average, and one on another of the host's sites may differ.", "approximate_point_group": "C1", "shells": [{"nucleus": "⁴³Ca", "count": 1, "role": "the defect's own", "place_Å": "-0.04 -0.01 -1.54", "from_the_nearest_atom_with_the_most_spin_Å": 4.08, "neighbours": "6 O at 2.06 to 2.37 Å", "spin_on_each_atom": {"HSE06": 0.03, "DD-PBE0": 0.029, "r²SCAN": 0.03, "PBEsol": 0.032}, "spin_in_its_sphere_in_HSE06": {"s": 0.008, "p": 0.01, "d": 0.018}, "isotropic_a_MHz": {"HSE06": -12.8, "DD-PBE0": -13.3, "r²SCAN": -11.8, "PBEsol": -8.07}, "axial_b_MHz": {"HSE06": -1.79, "DD-PBE0": -1.76, "r²SCAN": -1.77, "PBEsol": -1.72}, "principal_values_in_HSE06_MHz": [-16.4, -12.5, -9.64], "axis_of_b_in_HSE06": "-0.02 1.00 0.00", "quadrupole_coupling_eQVzz/h_MHz": {"HSE06": 4.61, "DD-PBE0": 4.64, "r²SCAN": 4.48, "PBEsol": 4.3}, "η_in_HSE06": 0.83}, {"nucleus": "⁹¹Zr", "count": 1, "role": "the defect's own", "place_Å": "0.04 0.01 1.54", "from_the_nearest_atom_with_the_most_spin_Å": 5.35, "neighbours": "6 O at 2.00 to 2.10 Å", "spin_on_each_atom": {"HSE06": 0.0, "DD-PBE0": 0.0, "r²SCAN": -0.001, "PBEsol": -0.001}, "isotropic_a_MHz": {"HSE06": 0.16, "DD-PBE0": 0.05, "r²SCAN": 0.21, "PBEsol": 0.28}, "axial_b_MHz": {"HSE06": -0.05, "DD-PBE0": -0.04, "r²SCAN": -0.05, "PBEsol": -0.06}, "principal_values_in_HSE06_MHz": [0.23, 0.19, 0.07], "quadrupole_coupling_eQVzz/h_MHz": {"HSE06": -27.6, "DD-PBE0": -27.7, "r²SCAN": -27.8, "PBEsol": -26.8}, "η_in_HSE06": 0.07}, {"nucleus": "¹⁷O", "count": 2, "role": "the one with the most spin in HSE06", "place_Å": "-0.74 -4.06 -1.88", "neighbours": "4 Al at 1.87 to 2.19 Å and 1 O at 2.14 Å", "spin_on_each_atom": {"HSE06": 0.493, "DD-PBE0": 0.51, "r²SCAN": 0.447, "PBEsol": 0.397}, "spin_in_its_sphere_in_HSE06": {"s": 0.011, "p": 0.422}, "isotropic_a_MHz": {"HSE06": -28.9, "DD-PBE0": -32.1, "r²SCAN": -38.5, "PBEsol": -17.0}, "core's_part_of_a_in_HSE06_MHz": 34.2, "axial_b_MHz": {"HSE06": -40.6, "DD-PBE0": -42.1, "r²SCAN": -37.0, "PBEsol": -31.9}, "principal_values_in_HSE06_MHz": [-110, 11.8, 11.7], "axis_of_b_in_HSE06": "-0.09 0.93 -0.36", "quadrupole_coupling_eQVzz/h_MHz": {"HSE06": -8.46, "DD-PBE0": -8.87, "r²SCAN": -7.39, "PBEsol": -6.14}, "η_in_HSE06": 0.38}, {"nucleus": "¹⁷O", "count": 1, "place_Å": "-1.18 1.74 -2.02", "from_the_nearest_atom_with_the_most_spin_Å": 2.13, "neighbours": "3 Al at 1.87 to 1.94 Å, 1 O at 2.13 Å and 1 Ca at 2.14 Å", "spin_on_each_atom": {"HSE06": 0.441, "DD-PBE0": 0.45, "r²SCAN": 0.413, "PBEsol": 0.371}, "spin_in_its_sphere_in_HSE06": {"s": 0.011, "p": 0.38}, "isotropic_a_MHz": {"HSE06": -33.9, "DD-PBE0": -36.9, "r²SCAN": -41.3, "PBEsol": -22.3}, "core's_part_of_a_in_HSE06_MHz": 30.7, "axial_b_MHz": {"HSE06": -36.8, "DD-PBE0": -37.7, "r²SCAN": -34.5, "PBEsol": -29.9}, "principal_values_in_HSE06_MHz": [-107, 3.0, 2.88], "axis_of_b_in_HSE06": "0.76 -0.65 -0.01", "quadrupole_coupling_eQVzz/h_MHz": {"HSE06": -6.98, "DD-PBE0": -7.25, "r²SCAN": -6.18, "PBEsol": -5.06}, "η_in_HSE06": 0.28}, {"nucleus": "¹⁷O", "count": 1, "place_Å": "-0.85 -1.93 -2.04", "from_the_nearest_atom_with_the_most_spin_Å": 2.14, "neighbours": "3 Al at 1.86 to 1.93 Å, 1 Ca at 2.14 Å and 1 O at 2.14 Å", "spin_on_each_atom": {"HSE06": 0.407, "DD-PBE0": 0.409, "r²SCAN": 0.388, "PBEsol": 0.354}, "spin_in_its_sphere_in_HSE06": {"s": 0.011, "p": 0.351}, "isotropic_a_MHz": {"HSE06": -33.4, "DD-PBE0": -36.3, "r²SCAN": -40.0, "PBEsol": -22.3}, "core's_part_of_a_in_HSE06_MHz": 28.4, "axial_b_MHz": {"HSE06": -34.1, "DD-PBE0": -34.5, "r²SCAN": -32.4, "PBEsol": -28.5}, "principal_values_in_HSE06_MHz": [-102, 0.77, 0.58], "axis_of_b_in_HSE06": "0.18 0.98 -0.02", "quadrupole_coupling_eQVzz/h_MHz": {"HSE06": -6.28, "DD-PBE0": -6.43, "r²SCAN": -5.62, "PBEsol": -4.69}, "η_in_HSE06": 0.27}, {"nucleus": "²⁷Al", "count": 1, "place_Å": "-2.37 1.35 -3.41", "from_the_nearest_atom_with_the_most_spin_Å": 2.16, "neighbours": "6 O at 1.79 to 2.16 Å", "spin_on_each_atom": {"HSE06": -0.007, "DD-PBE0": -0.008, "r²SCAN": -0.005, "PBEsol": -0.002}, "spin_in_its_sphere_in_HSE06": {"s": -0.003, "p": -0.004, "d": -0.001}, "isotropic_a_MHz": {"HSE06": -12.2, "DD-PBE0": -13.6, "r²SCAN": -9.38, "PBEsol": -7.21}, "axial_b_MHz": {"HSE06": 0.27, "DD-PBE0": 0.33, "r²SCAN": 0.16, "PBEsol": 0.07}, "principal_values_in_HSE06_MHz": [-12.6, -12.3, -11.6], "axis_of_b_in_HSE06": "0.86 -0.33 0.40", "quadrupole_coupling_eQVzz/h_MHz": {"HSE06": -7.08, "DD-PBE0": -7.07, "r²SCAN": -7.01, "PBEsol": -7.16}, "η_in_HSE06": 0.87}, {"nucleus": "²⁷Al", "count": 1, "place_Å": "0.08 -2.75 -3.42", "from_the_nearest_atom_with_the_most_spin_Å": 2.19, "neighbours": "6 O at 1.80 to 2.19 Å", "spin_on_each_atom": {"HSE06": -0.006, "DD-PBE0": -0.008, "r²SCAN": -0.005, "PBEsol": -0.002}, "spin_in_its_sphere_in_HSE06": {"s": -0.003, "p": -0.004, "d": -0.001}, "isotropic_a_MHz": {"HSE06": -11.4, "DD-PBE0": -12.7, "r²SCAN": -8.82, "PBEsol": -6.89}, "axial_b_MHz": {"HSE06": 0.29, "DD-PBE0": 0.33, "r²SCAN": 0.19, "PBEsol": 0.09}, "principal_values_in_HSE06_MHz": [-11.8, -11.5, -10.8], "axis_of_b_in_HSE06": "-0.36 0.83 0.43", "quadrupole_coupling_eQVzz/h_MHz": {"HSE06": -6.51, "DD-PBE0": -6.52, "r²SCAN": -6.42, "PBEsol": -6.56}, "η_in_HSE06": 0.84}, {"nucleus": "²⁷Al", "count": 2, "place_Å": "-2.41 1.39 -0.56", "from_the_nearest_atom_with_the_most_spin_Å": 1.97, "neighbours": "6 O at 1.80 to 2.03 Å", "spin_on_each_atom": {"HSE06": -0.007, "DD-PBE0": -0.008, "r²SCAN": -0.006, "PBEsol": -0.005}, "spin_in_its_sphere_in_HSE06": {"s": -0.002, "p": -0.003, "d": -0.002}, "isotropic_a_MHz": {"HSE06": -8.02, "DD-PBE0": -8.64, "r²SCAN": -6.97, "PBEsol": -6.46}, "axial_b_MHz": {"HSE06": -0.31, "DD-PBE0": -0.29, "r²SCAN": -0.29, "PBEsol": -0.31}, "principal_values_in_HSE06_MHz": [-8.64, -7.89, -7.54], "axis_of_b_in_HSE06": "0.61 0.58 0.53", "quadrupole_coupling_eQVzz/h_MHz": {"HSE06": 4.96, "DD-PBE0": 4.99, "r²SCAN": 4.82, "PBEsol": 4.92}, "η_in_HSE06": 0.31}], "agreement_between_methods": {"about": "Each is against HSE06. The overlap is 1 − Σ|s − s′|/Σ(|s| + |s′|) over all atoms, and is 1 where their spins are the same. The counts and the mean are over the shells above that have a principal value of 5 MHz or more in HSE06, and the mean is of the changes' sizes, in the principal value whose axis lies nearest to that of HSE06's largest.", "DD-PBE0": {"overlap_of_the_atoms'_spins": 0.98, "shells_with_the_same_sign_of_a": "7 of 7", "same_strongest_shell": true, "mean_change_in_the_largest_principal_value_percent": 6}, "r²SCAN": {"overlap_of_the_atoms'_spins": 0.93, "shells_with_the_same_sign_of_a": "7 of 7", "same_strongest_shell": true, "mean_change_in_the_largest_principal_value_percent": 10}, "PBEsol": {"overlap_of_the_atoms'_spins": 0.85, "shells_with_the_same_sign_of_a": "7 of 7", "same_strongest_shell": false, "mean_change_in_the_largest_principal_value_percent": 28}}, "host_crystal": {"space_group": "R-3c", "primitive_cell_Å": ["-4.7596 0.0000 0.0000", "2.3798 -4.1219 0.0000", "-2.3798 1.3740 4.3321"], "supercell_matrix": [[-2, -3, -1], [0, 2, -1], [3, 0, -1]], "nearest_image_Å": 12.7}, "run_times": ["a rough start in PBEsol or PBEsol+U, an HSE06 relaxation, and the couplings in HSE06 and then in the three other methods, in VASP (190 atoms): 5,150 s on 16 vCPUs (AMD EPYC)."]}